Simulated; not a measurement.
{"formula": "CsSrCdF6", "space_group": "Imma", "property": "Bader charges", "method": {"name": "r²SCAN, with Bader's analysis of the density", "program": "our DFT code", "known_error": "In our tests on over 100 crystals, our DFT code's and VASP's mean charges of an element differed by 0.01 e in the median, and by about 0.3 e at most, in perchlorates, where our DFT code's match a calculation with all the electrons."}, "notes": ["Sites are numbered by element in the order of the structure's list, and are given only where an element's atoms differ by 0.05 e or more.", "A Bader charge is not an oxidation state: in a salt it's usually smaller, and in an alloy it also counts how the atoms share the space.", "Our own script averages the atoms' charges, and gives any maximum of the density on a bond between two like atoms of a non-metal or metalloid to those atoms.", "The remaining notes are on the crystal's structure and ground state.", "By the formula's charges, its anions' p bands have holes, which r²SCAN tends to spread too far. A real crystal would probably trap those, on single anions or between two, and so have a wider gap.", "r²SCAN can choose the wrong magnetic order, or give one to a crystal that really has none."], "values": {"mean_charges_e": {"Cs": 0.94, "Sr": 1.73, "Cd": 1.65, "F": -0.72}, "charges_of_unlike_sites_e": {"F1": -0.81, "F2": -0.86, "F3": -0.66}, "mean_basin_volumes_Å3": {"Cs": 36.5, "Sr": 17.1, "Cd": 13.4, "F": 16.8}}, "structure": {"cell": {"a": 7.951, "b": 8.064, "c": 10.613}, "sites": [["Cs", "4e", 0, 0.25, 0.6488], ["Sr", "4c", 0.25, 0.25, 0.25], ["Cd", "4a", 0, 0, 0], ["F", "4e", 0, 0.25, 0.0931], ["F", "4e", 0, 0.25, 0.3722], ["F", "16j", 0.1834, 0.0307, 0.8633]], "relaxed_in": "r²SCAN", "starting_structure": "a calculated one from the Alexandria database"}, "ground_state": {"method": "r²SCAN", "program": "our DFT code", "energy_above_hull_meV_per_atom": 67, "magnetic_order": "antiferromagnetic"}, "run_times": {"this_property": ["Our DFT code, r²SCAN single point with Bader charges (18 atoms, 5×5×5 k-mesh, spin-polarised): 40 s on 16 vCPUs (Intel Xeon)."]}}